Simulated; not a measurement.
{"formula": "Ca2Pt5InAl2", "space_group": "P4/mbm", "property": "plasma frequency and Fermi velocity", "method": {"name": "r²SCAN", "program": "The DFT code and BoltzTraP2 26.3.1", "known_error": "In our tests on 28 metals, its plasma frequencies missed the measured ones by 13% in the median and were mostly too high, most of all in the magnets Fe and FeSn, at 1.7 and 2.6 times the measured."}, "notes": ["BoltzTraP2 interpolated the bands from 2681 irreducible k-points. The sums over the Fermi surface are at 300 K, without spin–orbit coupling. The plasma frequency is Drude's, unscreened. All electrons are taken to have one mean free path λ, which isn't calculated. Correlations that make electrons heavier are left out."], "values": {"plasma_frequency_eV": 4.97, "rms_fermi_velocity_1e5_m_per_s": 7.24, "resistivity_times_mean_free_path_1e-16_ohm_m2": 15.5, "lowest_plasma_frequency_eV": 4.04, "highest_plasma_frequency_eV": 6.45, "resistivity_times_mean_free_path_along_best_axis_1e-16_ohm_m2": 10.5, "resistivity_times_mean_free_path_along_worst_axis_1e-16_ohm_m2": 20.3}, "structure": {"cell": {"a": 9.894, "c": 3.654}, "sites": [["Ca", "4g", 0.1766, 0.6766, 0], ["Pt", "2c", 0, 0.5, 0.5], ["Pt", "8j", 0.0665, 0.2115, 0.5], ["In", "2a", 0, 0, 0], ["Al", "4g", 0.3783, 0.8783, 0]], "relaxed_in": "r²SCAN", "starting_structure": "a calculated one from the Alexandria database"}, "ground_state": {"method": "r²SCAN", "program": "dft", "energy_above_hull_meV_per_atom": 95, "magnetic_order": "none"}, "notes_on_the_results": {"notes": ["The plasma frequency is 4.04 eV in the ab plane and 6.45 along c, with a root mean square of 4.97. On their own k-mesh, these sums have 0.32 states per eV and atom at the Fermi level.", "The resistivity times λ is 20.3 × 10⁻¹⁶ Ω m² in the ab plane and 10.5 along c, with a harmonic mean of 15.5."]}, "run_times": {"this_property": ["r²SCAN single point with band energies, 16 runs (20 atoms, 126 k-points): from 21 s (bands at 75 k-points) to 1.7 min (bands at 320 k-points) on 16 vCPUs (Intel Xeon), summing to 16 min.", "BoltzTraP2, band interpolation and Boltzmann transport, 6 runs (20 atoms, 13 bands): from 5 s (36 irreducible k-points) to 83 s (2,681 irreducible k-points) on 4 vCPUs (AMD EPYC), summing to 2.1 min.", "Together these used 4.5 vCPU-hours."]}}